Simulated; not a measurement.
{"formula": "Ca5Pt2Ag", "space_group": "I4/mcm", "property": "plasma frequency and Fermi velocity", "method": {"name": "r²SCAN", "program": "The DFT code and BoltzTraP2 26.3.1", "known_error": "In our tests on 28 metals, its plasma frequencies missed the measured ones by 13% in the median and were mostly too high, most of all in the magnets Fe and FeSn, at 1.7 and 2.6 times the measured."}, "notes": ["BoltzTraP2 interpolated the bands from 6517 irreducible k-points. The sums over the Fermi surface are at 300 K, without spin–orbit coupling. The plasma frequency is Drude's, unscreened. All electrons are taken to have one mean free path λ, which isn't calculated. Correlations that make electrons heavier are left out."], "values": {"plasma_frequency_eV": 2.89, "rms_fermi_velocity_1e5_m_per_s": 3.69, "resistivity_times_mean_free_path_1e-16_ohm_m2": 23.6, "lowest_plasma_frequency_eV": 2.89, "highest_plasma_frequency_eV": 2.9, "resistivity_times_mean_free_path_along_best_axis_1e-16_ohm_m2": 23.1, "resistivity_times_mean_free_path_along_worst_axis_1e-16_ohm_m2": 23.9}, "structure": {"cell": {"a": 7.762, "c": 14.355}, "sites": [["Ca", "4c", 0, 0, 0], ["Ca", "16l", 0.1679, 0.6679, 0.1346], ["Pt", "8h", 0.3712, 0.8712, 0], ["Ag", "4a", 0, 0, 0.25]], "relaxed_in": "r²SCAN", "starting_structure": "a calculated one from the Alexandria database"}, "ground_state": {"method": "r²SCAN", "program": "dft", "energy_above_hull_meV_per_atom": 0, "magnetic_order": "none"}, "notes_on_the_results": {"notes": ["The plasma frequency is 2.89 eV in the ab plane and 2.90 along c, with a root mean square of 2.89. On their own k-mesh, these sums have 0.64 states per eV and atom at the Fermi level.", "The resistivity times λ is 23.9 × 10⁻¹⁶ Ω m² in the ab plane and 23.1 along c, with a harmonic mean of 23.6."]}, "run_times": {"this_property": ["r²SCAN single point with band energies, 21 runs (16 atoms, 5×5×5 k-mesh): from 12 s (bands at 27 k-points) to 83 s (bands at 931 k-points) on 16 vCPUs (AMD EPYC), summing to 16 min.", "BoltzTraP2, band interpolation and Boltzmann transport, 6 runs (16 atoms, 7 bands): from 2 s (66 irreducible k-points) to 42 s (2,266 irreducible k-points) on 4 vCPUs (AMD EPYC), summing to 62 s.", "BoltzTraP2, band interpolation and Boltzmann transport (16 atoms, 7 bands, 6,517 irreducible k-points): 3.5 min on 32 vCPUs (AMD EPYC).", "Together these used 6.1 vCPU-hours."]}}